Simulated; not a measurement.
{"formula": "TlGa2UBr8", "space_group": "P2/m", "property": "magnetic ground state among collinear orders", "method": {"name": "r²SCAN+rVV10", "program": "dft", "known_error": "On compounds of Ce, Yb and the actinides in our tests, it told rightly whether a magnet has a net moment or is an antiferromagnet in 29 of 41, and gave moments to 30 of 43 that have no magnetic order. Its competing phases and elements may have used any of our builds. Put on one zero, their energies agreed within 0.13 meV per atom in nine of ten, but about one magnetic run in fifty ended in another state."}, "notes": ["The moments are spins alone, and a site's is that within a sphere whose radius is about 0.4 of its atom's shortest bond.", "A label such as Br2 counts that element's sites, in the structure's order.", "The values with spin–orbit coupling rest on a further run, with no atom moved and the spins started along c. All the others leave it out. A small change in an actinide's spin doesn't show that the coupling matters little.", "A partly filled 5f shell has several states in r²SCAN, and a calculation can end in one that is up to 0.1 eV per atom above the lowest, with another gap and another ranking of the magnetic orders.", "The moments on uranium are the spins alone, without the orbital moment, which opposes the spin and is usually as large or larger. The real moments on uranium, and their order, may be quite different, or they may vanish.", "r²SCAN puts the filled 5f levels of uranium too high and the empty ones too low, so the real gap may be much wider than r²SCAN's, as it was by 1.5 to 2 eV in our tests of three dioxides."], "caution": "Some of these results are doubtful; see the notes after them.", "values": {"magnetic_order": "antiferromagnetic", "kind_of_order_is_decided_in_this_method": true, "net_moment_μB_per_formula_unit": 0.0, "site_moments_μB": {"U": [1.34, -1.34], "Br2": [0.05, -0.05], "Br3": [0.04, -0.04]}, "with_spin_orbit": {"sizes_of_spin_moments_μB": {"U": 1.2}}, "without_it_on_the_same_k_points": {"sizes_of_spin_moments_μB": {"U": 1.34}}, "list_of_orders": [{"order": "the ground state's order (spins opposed in none of the U–U pairs at 6.69 Å, all at 7.16 Å and none at 9.07 Å)", "energy_meV_per_magnetic_atom": -7.3}, {"order": "spins opposed in none of the U–U pairs at 6.69 Å, all at 7.16 Å and all at 9.07 Å", "energy_meV_per_magnetic_atom": -7.1}, {"order": "spins opposed in all of the U–U pairs at 6.69 Å, none at 7.16 Å and none at 9.07 Å", "energy_meV_per_magnetic_atom": -6.8}, {"order": "spins opposed in all of the U–U pairs at 6.69 Å, none at 7.16 Å and all at 9.07 Å", "energy_meV_per_magnetic_atom": -6.0}, {"order": "parallel spins", "energy_meV_per_magnetic_atom": 0}]}, "structure": {"cell": {"a": 6.68, "b": 9.057, "c": 7.143, "beta": 89.68}, "sites": [["Tl", "1a", 0, 0, 0], ["Ga", "2l", 0.5, 0.2231, 0.5], ["U", "1b", 0, 0.5, 0], ["Br", "2m", 0.2639, 0, 0.3716], ["Br", "2n", 0.2126, 0.5, 0.3166], ["Br", "4o", 0.2484, 0.2891, 0.8588]], "relaxed_in": "r²SCAN+rVV10", "starting_structure": "a calculated one from the Alexandria database"}, "ground_state": {"method": "r²SCAN+rVV10", "program": "dft", "energy_above_hull_meV_per_atom": 187}, "notes_on_the_results": {"notes": ["By their coarse meshes of k-points, the list's energies can be several meV off.", "The crystal's strongest bonds, judged by their lengths, formed layers before its relaxation, and now form a three-dimensional network.", "Spins are parallel out to 6.68 Å, and opposed in all of the U–U pairs at 7.14 Å and in none at 9.06 Å. The spins form alternating (001) layers, 7.1 Å apart. With its spins parallel, the net moment is 1.00 μB per formula unit, which counts the spin outside the spheres too.", "This is the lowest state found from nine collinear starts. The list's distances and energies, per U, are from rougher runs with fewer k-points, on the structure relaxed from parallel spins. With the two compared states relaxed and with the full k-points, this state lies 8.2 meV per U below parallel spins. The list leaves out further states, from −4.1 up."]}}